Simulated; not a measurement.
{"formula": "K2IrBr4F2", "space_group": "C2/m", "property": "magnetic ordering temperature, exchange couplings and magnons", "method": {"name": "r²SCAN+rVV10 fit to collinear orders' energies, with a classical Monte Carlo", "program": "The DFT code and UppASD 6.0.2", "known_error": "On insulators in our tests, it came within a quarter of the measured ordering temperature for 8 of 17, and was mostly too high."}, "notes": ["These values belong to the calculated collinear order, which may well not be the real one, and another order would have others.", "The couplings are from the energies of collinear orders, with the relaxed crystal held. 17 runs were made, in cells of up to 36 atoms. The k-meshes have 24 to 48 points.", "The Curie–Weiss temperature is much rougher than an ordering temperature, and can have the wrong sign where couplings compete.", "A coupling's neighbours are the number of such pairs that an atom of its first site has, on average.", "With the same couplings, quantum spins S would have mean-field and Curie–Weiss temperatures (S + 1)/S times as large as these classical ones.", "The values leave out spin–orbit coupling.", "The remaining notes are on the crystal's structure and ground state.", "Without a U, the gap in r²SCAN+rVV10 of a compound with moments on an open d shell can be several times too narrow.", "The magnetic orders were compared without spin–orbit coupling, which is strong on Ir, and can change which is lowest.", "r²SCAN+rVV10 can choose the wrong magnetic order, or give one to a crystal that really has none."], "caution": "Some of these results are doubtful; see the notes after them.", "values": {"neel_temperature_K": null, "mean_field_temperature_K": null, "curie_weiss_temperature_K": -59, "model_keeps_the_order": null, "magnon_bandwidth_meV": null, "mean_spins_with_what_they_induce_μB": {"Ir": 1.0}, "chief_couplings": [{"pair": "Ir–Ir", "distance_Å": 6.52, "neighbours": 2, "spins": "parallel", "J_meV": -0.1}, {"pair": "Ir–Ir", "distance_Å": 6.59, "neighbours": 2, "spins": "opposed", "J_meV": -7.51}]}, "structure": {"cell": {"a": 9.204, "b": 10.679, "c": 6.518, "beta": 134.24}, "sites": [["K", "4h", 0, 0.1919, 0.5], ["Ir", "2a", 0, 0, 0], ["Br", "4g", 0, 0.2335, 0], ["Br", "4i", 0.3165, 0, 0.507], ["F", "4i", 0.1461, 0, 0.8818]], "relaxed_in": "r²SCAN+rVV10", "starting_structure": "a calculated one from the Alexandria database"}, "ground_state": {"method": "r²SCAN+rVV10", "program": "dft", "energy_above_hull_meV_per_atom": 26, "magnetic_order": "antiferromagnetic", "kind_of_order_is_decided_in_this_method": false}, "notes_on_the_results": {"notes": ["They are fitted to E = −Σ J e·e over pairs of unit vectors, so a positive J favours parallel spins. There are 7 couplings, out to 9.2 Å, which take in those of longer bonds. Of the couplings, 5 are too small to tell from none, and taken as none. The fit misses the energies by 0.12 meV per spin, where those energies span 15 meV per spin.", "All of one atom's couplings add up to: Ir +14.8 meV. In such a sum each counts as positive where it favours this order. In the model, parallel spins lie 15 meV per spin above this order, with the structure held.", "Cooled in UppASD, the model ends in a spiral or canted state, 0.21 meV per spin below this order. That gain is 2.7% of the cooled state's energy. In that state the Ir–Ir pairs at 6.52 Å that are parallel in this order have a mean cosine of −1.00. The gain is under twice what the fit misses its own energies by, so it doesn't show which state is really lower.", "In a classical Monte Carlo (UppASD) the cooled state orders at 6.8 K, against 59 K in mean field. Since that state isn't the collinear order that was calculated, neither of its temperatures is given as a value. Its couplings of over a twentieth of the strongest join the spins only into chains. The Monte Carlo's figure then rests on what little holds the order together, and on the shape of the sample that was simulated, so it isn't given as a value. Whether and where the real crystal orders would also depend on quantum fluctuations and on the anisotropy, which is left out.", "The remaining notes are on the crystal's structure and ground state.", "The magnetic order is undecided, since the orders that were compared may have ended in different structures or states.", "The pattern of the opposed spins is in doubt, since the order that was lowest in rougher runs seems to lack a change of structure by which the ground state gained.", "Against the structure on which the magnetic orders were first compared, the lowest one's relaxation strains the crystal by up to 8.0% and shifts atoms by up to 0.43 Å."]}, "run_times": {"this_property": ["r²SCAN+rVV10 single point, 17 runs (spin-polarised): from 11 s (18 atoms, 48 k-points) to 51 s (36 atoms, 24 k-points) on 16 vCPUs, summing to 8.6 min.", "UppASD, classical Heisenberg Monte Carlo temperature scan with the model's ground state (2 spins and 4 couplings per cell, supercells of some thousands of spins): 22 s on 16 vCPUs (AMD EPYC).", "Together these used 2.4 vCPU-hours."]}}